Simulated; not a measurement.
{"film": "amorphous In–Ga oxide (In:Ga = 1:2)", "defect": "an oxygen vacancy", "series": "Oxygen vacancies in amorphous In–Ga oxide (In:Ga = 1:2), from site to site", "method": "Plane-wave PAW DFT in our DFT code, at the one k-point (¼, ¼, ¼) and at the film's own fixed lattice. r²SCAN found the structures, with the middle of a smooth cutoff at 330 eV in the searches and then at 540 eV. HSE06, DD-PBE0 and HISS are single points at those structures, at 510 eV. DD-PBE0 has 1/ε∞ = 0.284 of exact exchange, by the film's calculated ε∞, and HISS is a double range-separated hybrid. An even number of electrons was relaxed without spin, and then tested for a lower magnetic state in r²SCAN, but in the hybrids only at saddles with a narrow gap. \"HSE06, relaxed\" is no single point, but has each structure converged again in HSE06. At each charge DFT relaxed starting structures about the site, and for a full shell that stayed there a learned potential proposed more. The lowest form at the site was taken, which needn't be the lowest in the cell. Where hops were searched, it then settled, step by step, into any lower minimum that it reaches with its electrons kept, either over less than 0.2 eV or, if that minimum is no hop away, by a way no higher than its lowest hop. Values are for the settled form unless they say otherwise. A vacancy lies at that O site of the perfect film which is left over when all O are matched to those by the least movement, so it can move while trapped electrons stay on some of the same metals. An ionised one often settles at another site, and its main level then includes that move. Annealing, which wasn't done, would let an ionised one find lower sites and the glass close up further about it, and so raise its levels. A formation energy has the Fermi level at the conduction edge, counts O from ½O₂ and H from ½H₂ at rest, and has Kumagai and Oba's correction for a charge's images. A level (q/q′) is the Fermi level at which those charges tie. Levels are counted from the same method's conduction edge in the perfect cell, with its atoms at rest, so a negative one is in the gap and a positive one in the band. That edge is at Γ, from a 2×2×2 mesh. Electrons that spread over more than a quarter of the atoms are the band's, and give no value. Atoms' shares and charges, lengths and harmonic wavenumbers are r²SCAN's. A free energy adds the ideal gas and three modes for each atom that comes or goes, and no other change in the film's vibrations or edges. To see whether the glass itself had relaxed, each full shell's form was undone, with any missing O put back in the best of up to 25 holes. A form one hop away wasn't, and may include such a gain. It's the end of one of the lowest few hops, and others may end lower. In, Ga and Zn count as bonded to O within 2.65, 2.35 and 2.5 Å, and to H within 2.45, 2.2 and 2.25. A bond to O is broken or made if it passes that by 0.15 Å on both sides. Coordinates are in Å from the O, the vacant site, the H or the middle of two H.", "film's_making": "The film is modelled by 8 cubic, periodic and stoichiometric cells of 180 atoms, with no surface and no hydrogen of their own. A learned potential cooled each from a melt, at 10 K/ps from 1,900 to 700 K, at no pressure. r²SCAN relaxed the cells to zero pressure, though a cube keeps a shear stress of about 1 GPa, and aged them: it put a vacancy (neutral, and +2) or a proton at each O, or a hydride beside each metal atom, relaxed, undid that and relaxed again, and kept any form that was over 0.04 eV lower with no O–O or metal–metal bond. A wider search can still find lower ones. A sputtered or ALD film isn't made so, and its structure may differ.", "known_errors": "At 34 sites r²SCAN's search was repeated with twice the effort and another seed. Of their 60 forms, 49 kept their energy within 0.05 eV. Seven came out lower, by up to 0.4 eV (about 30% of r²SCAN's gap), and four higher, by up to 0.75. Forms in five compositions were relaxed again in cells eight times as large, in r²SCAN at the lower cutoff and with no new search. Some bare vacancies then gave their electrons to the band, and fell by 0.4 to 1.5 eV (30% of r²SCAN's gap or more), so the small cell can hold forms that a film wouldn't. They were all three neutral ones whose filled level lay within 0.3 eV of the conduction edge, three of 13 from there to 0.7, and seven of nine at +1 within 0.6, but none of 13 deeper forms. With electrons kept at the defect, 39 levels moved by 0.05 eV (root mean square; 4% of that gap), and 81 formation energies by 0.06, but 20 others, in which more than five atoms move over 0.5 Å, by 0.18 (15%). At the same structures, 16 r²SCAN levels differed in VASP by 0.04 eV, and 40 formation energies by 0.07 (root mean squares; 3 and 5% of the gap). From each method's conduction edge, 29 levels lay on average 0.57 eV higher in r²SCAN than in the RPA with G₀W₀'s edge, and 0.40 higher in HSE06 (19 and 14% of G₀W₀'s gap). DD-PBE0's and HISS's differed from the RPA's by 2 and 5% of it (root mean squares), though their gaps are 17% wider. Where the ionised vacancy barely stays at its site, how far it settles depends on the search. ", "lab_check": "We found no measured thermodynamic level or formation energy of this defect in an amorphous film, so those and their trends with composition are unchecked. In crystalline ZnO, each method makes the vacancy deep, with no stable +1 charge, as is observed. Its filled level's depth there was 32% (1.0 eV) less than its absorption peak's energy in HSE06, which misses our bar of 0.8 eV, and 9 to 11% less in DD-PBE0 and HISS. With no bar set, 53 neutral vacancies' filled levels in amorphous InGaZnO₄ were compared with the mean optical depths of states in two sorts of transistor, which were put down to vacancies only by comparison with DFT. On average HSE06's were 17 and 31% too shallow, DD-PBE0's 36 and 13% too deep, and HISS's within 15%. HSE06's gap of amorphous InGaZnO₄ is 21% under measured ones, and DD-PBE0's and HISS's are 8 to 9% over.", "cell": {"atoms": "In24 Ga48 O108", "side_Å": 13.04, "film's_density_g/cm³": 5.82}, "site": "cell 5, site 92 (In2Ga), an O that was chosen at random, apart from its cell's others", "that_O_in_the_perfect_film": {"its_metals_(and_how_many_O_each_has)": "Ga at 1.88 Å (5 O), In at 2.07 Å (5 O), In at 2.16 Å (6 O)", "Bader_charge_e": -1.32, "electron's_potential_energy_over_the_mean_at_O_eV": 0.89, "atoms_within_3.5_Å_xyz": "O 0.00 0.00 0.00; Ga 1.14 0.61 -1.37; In 0.80 -1.44 1.25; In -0.99 1.90 0.27; O 0.46 -0.94 -2.47; O 0.92 2.44 -0.74; Ga -0.50 -2.23 -1.61; O 2.84 0.29 -0.55; O 0.51 -2.89 -0.24; O -2.85 0.83 0.42; O 1.53 -0.13 2.69; O -0.41 2.13 2.29; O -1.06 -2.16 2.04; O -2.23 -2.09 -0.86; O -1.82 2.12 -1.68; Ga 1.22 1.60 2.82; O 0.48 1.43 -3.14"}, "cell's_gap_eV": {"r²SCAN": 1.83, "HSE06": 2.89, "DD-PBE0": 3.92, "HISS": 3.87, "HSE06, relaxed": 2.94}, "calculated_static_permittivity_in_the_correction": 12.8, "charges": [{"charge": "+2", "starting_structures": "29, of which 1 went to another place or bonding", "film's_change": {"furthest_move": "O by 1.04 Å", "move_over_0.5_Å": "5 O and 1 In", "bonds_broken": "3 Ga–O", "bonds_made": "3 In–O and 2 Ga–O"}, "atoms_within_3.5_Å_xyz": "Ga 1.43 0.67 -1.40; O 0.22 -0.70 -2.04; In 1.10 -1.52 1.14; O 0.93 2.11 -0.34; O 2.35 -0.26 -0.01; In -1.09 2.13 0.25; O -2.71 0.75 0.42; Ga -0.55 -2.30 -1.62; O 0.53 -2.91 -0.28; O -0.96 -2.10 1.89; O -0.43 2.10 2.27; O 1.41 -0.23 2.78; O -2.25 -2.10 -0.88; O -1.86 2.18 -1.70; Ga 1.21 1.54 2.76; O 0.45 1.57 -3.01", "formation_energy_eV": {"r²SCAN": 2.76, "HSE06": 3.01, "DD-PBE0": 3.93, "HISS": 4.07, "HSE06, relaxed": 3.1}, "of_which_the_images'_correction_in_r²SCAN_eV": 0.39, "a_lower_form_one_hop_away": {"hop": "the vacancy moves", "barrier_in_r²SCAN_eV": 0.49, "formation_energy_eV": {"r²SCAN": 2.4, "HSE06": 2.64, "DD-PBE0": 3.55, "HISS": 3.64, "HSE06, relaxed": 2.68}}}, {"charge": "+1", "starting_structures": "5, of which 5 gave electrons to the conduction band", "no_form": "r²SCAN found none here, and the hybrids weren't tried."}, {"charge": "0", "starting_structures": "34, of which 10 gave electrons to the conduction band", "trapped_electrons": {"of_the_highest_filled_level": "Ga with 3 O has 21% (and gains 0.62 e), In with 4 O has 20% (and gains 0.58 e)", "closest_of_those_metals": "Ga–In at 2.55 Å, against 3.34 in the perfect film"}, "film's_change": {"furthest_move": "Ga by 0.78 Å", "move_over_0.5_Å": "1 Ga, 3 O and 2 In", "bonds_broken": "2 In–O and 2 Ga–O", "bonds_made": "1 In–O"}, "atoms_within_3.5_Å_xyz": "Ga 1.16 0.12 -0.75; O 0.62 1.85 -0.46; In 0.83 -1.51 1.19; O 0.41 -0.94 -2.20; In -1.29 2.13 0.27; O -2.80 0.69 0.38; Ga -0.50 -2.41 -1.56; O 2.97 0.62 -0.60; O 1.44 -0.15 2.75; O -0.54 2.12 2.25; O -1.04 -2.18 2.03; O -2.21 -2.11 -0.85; O 0.40 -3.15 -0.18; Ga 1.12 1.58 2.72; O -1.94 2.15 -1.75", "trapped_electrons'_Kohn–Sham_level_eV": {"r²SCAN": -0.78, "HSE06": -1.44, "DD-PBE0": -2.37, "HISS": -2.04, "HSE06, relaxed": -1.53}, "formation_energy_eV": {"r²SCAN": 3.65, "HSE06": 3.34, "DD-PBE0": 3.38, "HISS": 3.56, "HSE06, relaxed": 3.33}}], "level_(+2/0)_from_the_conduction_edge_eV": {"r²SCAN": 0.45, "HSE06": 0.17, "DD-PBE0": -0.28, "HISS": -0.26, "HSE06, relaxed": 0.12}, "that_level_with_the_lower_forms_one_hop_away_eV": {"r²SCAN": 0.62, "HSE06": 0.35, "DD-PBE0": -0.09, "HISS": -0.04, "HSE06, relaxed": 0.33}, "stable_charge_at_the_conduction_edge,_before_any_hop": {"r²SCAN": "+2", "HSE06": "+2", "DD-PBE0": "0", "HISS": "0", "HSE06, relaxed": "+2"}, "those_methods_agree_on_it": false, "notes": ["At charge 0, r²SCAN's search found a way under 0.2 eV high on which it gives electrons to the conduction band."], "note_on_the_runs": "A run of rough relaxations has up to four, with the time of all and the steps of the longest.", "run_times": ["rough r²SCAN relaxations of a search, in our DFT code, 37 runs (179 to 180 atoms): 89 to 2,403 s each on 4 vCPUs (AMD EPYC, Intel Xeon).", "relaxations with a learned potential, and not DFT, 2 runs (179 atoms): 6 to 9 s each on one shared H100.", "r²SCAN relaxation and single point, in our DFT code, 3 runs (179 to 180 atoms): 166 to 277 s each on 8 vCPUs (AMD EPYC, Intel Xeon).", "single points in HSE06, DD-PBE0, HISS, with the search for lower states, in our DFT code, 3 runs (179 to 180 atoms): 45 to 52 s each on one H100.", "HSE06 relaxation and single point, in our DFT code, 3 runs (179 to 180 atoms): 27 to 41 s each on one H100.", "the molecule O₂ in each method, in our DFT code (2 atoms): 44 s on one H200.", "r²SCAN force constants by finite differences, in our DFT code (180 atoms): 181 s on 8 vCPUs (AMD EPYC).", "single points in r²SCAN, HSE06, DD-PBE0, HISS, with the search for lower states, in our DFT code (180 atoms): 138 s on one H100.", "single points in HSE06, with the search for lower states, in our DFT code (180 atoms): 41 s on one H100."]}